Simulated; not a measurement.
{"formula": "SrPt(PO4)2", "space_group": "C2/c", "property": "electric field gradients and quadrupole couplings", "method": {"name": "r²SCAN", "program": "dft", "known_error": "In our tests on 74 crystals, 83 quadrupole couplings of various elements lay typically 10% from the measured ones, and within 25% four times in five, though small ones can be far off."}, "notes": ["The gradients are for atoms at rest. Vzz is the tensor's principal value of largest size. A coupling is the size of eQVzz/h, for the isotope's tabulated quadrupole moment Q (Stone, IAEA, INDC(NDS)-0833, 2021). A site's number counts its element's sites in the structure's order.", "Spin–orbit coupling is left out, which can move the gradients at and beside Pt. In our tests it moved some heavy elements' by next to nothing, and Bi's in Bi₂Se₃ by over half.", "The remaining notes are on the crystal's structure and ground state.", "In our tests on compounds of Rh, Ir, Pd, Pt or Au with oxygen or a halogen, the gap in r²SCAN was typically 30 to 50% narrower than HSE06's, which may itself be too wide."], "caution": "Some of these results are doubtful; see the notes after them.", "values": {"sites": {"Sr": {"Vzz_1e21_V_per_m2": -6.18, "asymmetry": 0.41, "isotope": "87Sr", "quadrupole_coupling_size_MHz": 45.6, "highest_NQR_line_MHz": 7.49}, "Pt": {"Vzz_1e21_V_per_m2": null}, "P": {"Vzz_1e21_V_per_m2": -2.8, "asymmetry": 0.2}, "O1": {"Vzz_1e21_V_per_m2": 7.71, "asymmetry": 0.25, "Vzz_axis": "towards a neighbouring P", "isotope": "17O", "quadrupole_coupling_size_MHz": 4.77, "highest_NQR_line_MHz": 1.41}, "O2": {"Vzz_1e21_V_per_m2": 12.4, "asymmetry": 0.82, "Vzz_axis": "at 33° to its shortest bond (to P)", "isotope": "17O", "quadrupole_coupling_size_MHz": 7.67, "highest_NQR_line_MHz": 2.09}, "O3": {"Vzz_1e21_V_per_m2": 13.5, "asymmetry": 0.63, "Vzz_axis": "at 30° to its shortest bond (to P)", "isotope": "17O", "quadrupole_coupling_size_MHz": 8.34, "highest_NQR_line_MHz": 2.34}, "O4": {"Vzz_1e21_V_per_m2": 14.3, "asymmetry": 0.61, "Vzz_axis": "at 27° to its shortest bond (to P)", "isotope": "17O", "quadrupole_coupling_size_MHz": 8.87, "highest_NQR_line_MHz": 2.5}}}, "structure": {"cell": {"a": 16.495, "b": 5.166, "c": 7.994, "beta": 115.53}, "sites": [["Sr", "4e", 0, 0.6855, 0.25], ["Pt", "4c", 0.25, 0.25, 0], ["P", "8f", 0.1463, 0.2407, 0.2633], ["O", "8f", 0.0545, 0.2783, 0.1058], ["O", "8f", 0.1429, 0.0224, 0.8594], ["O", "8f", 0.1594, 0.4621, 0.4072], ["O", "8f", 0.2289, 0.2368, 0.2246]], "relaxed_in": "r²SCAN", "starting_structure": "a guess, made by putting other elements into another crystal's structure, and relaxing or resizing it with learned potentials"}, "ground_state": {"method": "r²SCAN", "program": "dft", "energy_above_hull_meV_per_atom": 0, "magnetic_order": "none"}, "notes_on_the_results": {"notes": ["In 10²¹ V/m², Vzz comes out as −7.71 (asymmetry 0.49) at Pt. That isn't given as a value, since it's what is left of large parts that cancel, on which our codes have disagreed.", "By Löwdin's projections, O2's p orbital along the axis of Vzz holds 1.48 electrons, and the two across it 1.77 each on average; O3's p orbital along the axis of Vzz holds 1.47 electrons, and the two across it 1.78 each on average; O4's p orbital along the axis of Vzz holds 1.47 electrons, and the two across it 1.79 each on average. These counts move charge from anions to cations, so they compare only between sites with like neighbours, and to about 0.03 electron. In our tests such counts followed large changes of a gradient, but not always those of about 10%.", "Where the asymmetry is near 1, Vzz's sign and axis say little."]}, "run_times": {"this_property": ["r²SCAN single point with electric field gradients (24 atoms, 135 k-points): 8 s on 16 vCPUs (AMD EPYC).", "r²SCAN single point (24 atoms, 135 k-points): 17 s on 16 vCPUs (AMD EPYC).", "Together these used 6.7 vCPU-minutes."]}}